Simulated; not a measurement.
{"formula": "BaSe", "space_group": "Pm-3m", "property": "shifts of the vibrations at Γ with pressure", "method": {"name": "harmonic modes at Γ, from force constants by displacements in r²SCAN+rVV10, in cells with 2% less and more volume, with the shape and atoms relaxed", "program": "Our DFT code, with our own scripts for the modes and their slopes", "known_error": "In our tests on 14 insulators without moments, half of 62 measured slopes, all under 10 cm⁻¹ per GPa, were met within 0.4, and nine in ten within 1.1."}, "notes": ["A Grüneisen parameter is −d ln ν/d ln V, and a slope is that times the frequency over the bulk modulus, both at zero pressure and 0 K.", "In our tests, two codes' Grüneisen parameters differed by up to 0.15 for lines above 170 cm⁻¹, and mostly by up to 0.4 for those from 90 to 150, and none under 90 was compared. For a line near 90 cm⁻¹ that pressure softens fast, they were −5.9 and −4.4.", "Polar modes are taken at their transverse frequencies.", "The remaining notes are on the crystal's structure and ground state.", "A real form can lie above another if it is made at high pressure or temperature. DFT can also misrank two forms, as r²SCAN puts rutile above anatase, and hcp Co above bcc.", "The gap in r²SCAN+rVV10 is typically 20 to 30% too narrow, by our tests."], "values": {"highest_mode_slope_cm-1_per_GPa": 6.4, "highest_mode_gruneisen_parameter": 3.3, "least_gruneisen_parameter_of_modes_from_50_cm-1": 3.3, "modes": [{"frequency_cm-1": 87, "symmetry": "T1u", "allowed_in": "infrared", "gruneisen_parameter": 3.3, "slope_cm-1_per_GPa": 6.4, "kinetic_energy_and_motion": "Se 63%, Ba 37%"}], "bulk_modulus_GPa": 45}, "measured": ["Measured on BaSe (Fm-3m): bulk modulus 39.6 GPa (298 K, isothermal).", "Measured on BaSe (Fm-3m): bulk modulus 43 GPa (high-pressure x-ray diffraction)."], "structure": {"cell": {"a": 3.953}, "sites": [["Ba", "1a", 0, 0, 0], ["Se", "1b", 0.5, 0.5, 0.5]], "relaxed_in": "r²SCAN+rVV10", "starting_structure": "a calculated one from the Materials Project"}, "ground_state": {"method": "r²SCAN+rVV10", "program": "our DFT code", "energy_above_hull_meV_per_atom": 154, "magnetic_order": "none"}, "repeats": [{"of": "the vibrations' shifts with pressure", "report": ["The three cells' force constants were calculated again, by displacements in VASP with r²SCAN+rVV10, which gives a Grüneisen parameter of 3.33 at 87 cm⁻¹. The strained cells and the bulk modulus are the first calculation's, and weren't repeated."]}], "notes_on_the_results": {"notes": ["A separate calculation of its harmonic spectrum, by frozen waves, found no imaginary mode at its own wavevectors.", "The remaining notes are on the crystal's structure and ground state.", "The crystal lies 154 meV per atom above another structure of this formula, a measured one (COD 9008601) in space group Fm-3m."]}, "run_times": {"this_property": ["Our DFT code, r²SCAN+rVV10 relaxation in a fixed cell, 3 runs (2 atoms, 686 k-points, 1 step): 4 s each on 4 vCPUs (AMD EPYC), summing to 12 s.", "Our DFT code, r²SCAN+rVV10 finite-difference Γ-point phonons with their ground state, 3 runs (2 atoms, 256 k-points): 10 to 12 s each on 4 vCPUs, summing to 32 s.", "Together these used 2.9 vCPU-minutes."]}}